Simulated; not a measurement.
{"formula": "ThSi2", "space_group": "I4_1/amd", "property": "relaxed structure and formation energy", "method": {"name": "r²SCAN", "program": "our DFT code", "known_error": "On alloys and other crystals with few anions or none in our tests, it missed measured formation enthalpies by 0.05 eV per atom and volumes by 1.5% on average. Its competing phases and elements may have used one too. Put on one zero, their energies agreed within 0.13 meV per atom in nine of ten, but about one magnetic run in fifty ended in another state."}, "notes": ["A learned potential took the relaxation's first steps, and DFT finished it. No distortion of lower symmetry was looked for, except any that an order of spins or orbitals brings, so the crystal may be unstable against one.", "The values with spin–orbit coupling rest on a further run, with no atom moved. All the others leave it out. In our tests on ThN and ThTe, the coupling raised the formation energy by 0.01 eV per atom in our DFT code, but by 0.06 and 0.03 in VASP.", "The hull is built from a list of measured and predicted phases of these elements, in the same method. Most of those were relaxed by a learned potential and then loosely by DFT, which in a few left the potential's cell as it was.", "In our tests the cohesive energies of Th to Cm missed by up to 1 eV per atom.", "The states at the Fermi level are averaged over about 0.1 eV.", "The formation energy is relative to fcc Th and diamond Si.", "A real form can lie above another if it is made at high pressure or temperature. DFT can also misrank two forms, as r²SCAN puts rutile above anatase, and hcp Co above bcc.", "Thorium has no stable isotope, so this crystal is radioactive."], "structure": {"origin_choice": 2, "cell": {"a": 4.132, "c": 14.425}, "sites": [["Th", "4a", 0, 0.75, 0.125], ["Si", "8e", 0, 0.25, 0.2917]], "relaxed_in": "r²SCAN", "before_relaxation": {"source": "a measured one from the Crystallography Open Database", "space_group": "I4_1/amd", "origin_choice": 2, "cell": {"a": 4.126, "c": 14.346}, "sites": [["Th", "4a", 0, 0.75, 0.125], ["Si", "8e", 0, 0.25, 0.2915]]}}, "values": {"formation_energy_eV_per_atom": -0.614, "energy_above_hull_meV_per_atom": 14, "cohesive_energy_eV_per_atom": 5.71, "band_gap_eV": 0.0, "states_at_fermi_level_per_eV_per_atom": 0.68, "unenhanced_sommerfeld_coefficient_mJ_per_K2_per_mol_of_atoms": 1.6, "density_g_per_cm3": 7.77, "volume_Å3_per_atom": 20.52, "magnetic_order": "none", "formation_energy_with_spin_orbit_eV_per_atom": -0.612, "band_gap_with_spin_orbit_eV": 0.0, "states_at_fermi_level_with_spin_orbit_per_eV_per_atom": 0.69, "dimensions_of_bonding": 3, "is_polar": false, "nearest_neighbours_Å": {"Si–Si": 2.39, "Th–Si": 3.16}, "neighbours": {"Th": "12 Si (8 at 3.16 and 4 at 3.17 Å)", "Si": "3 Si (2 at 2.39 and 1 at 2.40 Å) and 6 Th (4 at 3.16 and 2 at 3.17 Å)"}, "lowest_mixture_of_other_formulas": [{"formula": "Th3Si5", "space_group": "P-62c", "share_of_atoms": 0.889, "formation_energy_eV_per_atom": -0.672, "structure_is_from": "our own calculations"}, {"formula": "Si", "share_of_atoms": 0.111}], "energy_above_that_mixture_meV_per_atom": -17}, "measured": ["Measured at an unlisted temperature: a = 4.126 Å and c = 14.346 Å (Brauer and Mittius, Zeitschrift für anorganische und allgemeine Chemie 249, 325, 1942; COD 1539856). Cells that old were often given in kX units, and so may be 0.2% too short. The relaxed volume is 0.8% larger. In the measured cell, the relaxed fractional coordinates put every atom within 0.01 Å of its measured place.", "The measured enthalpy of formation is −0.576 ± 0.021 eV per atom, by direct synthesis calorimetry, taken here to be of the form with space group I4_1/amd (Wang et al., Journal of Alloys and Compounds, 2000).", "The measured superconducting critical temperature is 3.2 K (quoted by Ramakrishnan et al., arXiv:2408.17033, 2024).", "A measured enthalpy of formation is usually for about 298 K, and from the elements in their standard states. It includes zero-point motion and the heat that the compound and its elements take up from 0 K, which a calculated formation energy leaves out.", "Measured: band gap 0 eV (ThSi2 type (tI12), a metal, no gap).", "Measured: density 7.79 g/cm³ (α, tetragonal, theoretical (X-ray) density).", "Measured: density 7.96 g/cm³ (α).", "Measured: density 7.9 g/cm³ (tetragonal, 298 K).", "Measured: formation enthalpy -42 kcal/mol (Cc (tetragonal, α), 298 K).", "Measured: formation enthalpy -167 kJ/mol (give or take 0.021, by direct synthesis calorimetry).", "Measured: volume 20.35 Å³/atom (diffraction)."], "notes_on_the_results": {"notes": ["The crystal lies 14 meV per atom above another structure of this formula, a measured one (COD 2310354) in space group P6/mmm. That structure has a formation energy of −0.628 eV per atom and 20.5 Å³ per atom, and is listed with 3 atoms in its primitive cell. On its own mesh of k-points, that structure's gap is zero in r²SCAN.", "The relaxed crystal is itself among the listed phases, one from the Materials Project, and the Materials Project or the COD lists a sample in its space group.", "No lower state came from starting with parallel or opposed spins."]}, "run_times": {"relaxation_and_ground_state": ["Our DFT code, r²SCAN single point, 9 runs: from 6 s (6 atoms, 243 k-points, light settings) to 18 s (12 atoms, 144 k-points, spin-polarised, light settings) on 4 vCPUs (AMD EPYC), summing to 91 s.", "Our DFT code, r²SCAN single point, 3 runs (12 atoms, 144 k-points, spin-polarised, light settings): 8 to 13 s each on 16 vCPUs (AMD EPYC), summing to 30 s.", "Our DFT code, r²SCAN relaxation (6 atoms, 400 k-points, 5 steps): 11 s on 4 vCPUs (AMD EPYC).", "Our DFT code, r²SCAN relaxation (6 atoms, 800 k-points, 4 steps): 8 s on 16 vCPUs (AMD EPYC).", "Our DFT code, r²SCAN single point with band energies (6 atoms, 400 k-points, bands at 172 k-points): 16 s on 4 vCPUs (AMD EPYC).", "Our DFT code, r²SCAN single point with density of states (6 atoms, 147 k-points, 1,176-point k-mesh for the density of states): 10 s on 4 vCPUs (AMD EPYC).", "Our DFT code, r²SCAN+SOC single point with density of states (6 atoms, 147 k-points, 1,176-point k-mesh for the density of states): 13 s on 16 vCPUs (AMD EPYC).", "Together these used 22 vCPU-minutes."]}}